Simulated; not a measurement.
{"formula": "MnRh6Ga", "space_group": "P4/mmm", "property": "Bader charges", "method": {"name": "r²SCAN, with Bader's analysis of the density", "program": "our DFT code", "known_error": "In our tests on over 100 crystals, our DFT code's and VASP's mean charges of an element differed by 0.01 e in the median, and by about 0.3 e at most, in perchlorates, where our DFT code's match a calculation with all the electrons."}, "notes": ["A Bader charge is not an oxidation state: in a salt it's usually smaller, and in an alloy it also counts how the atoms share the space.", "Our own script averages the atoms' charges, and gives any maximum of the density on a bond between two like atoms of a non-metal or metalloid to those atoms.", "Electrons between the atoms, as in an electride, count as an atom's unless the density has a maximum there.", "The remaining notes are on the crystal's structure and ground state.", "r²SCAN can give a metal moments that are too large, or that the real one lacks, and can choose the wrong order."], "values": {"mean_charges_e": {"Mn": 0.91, "Rh": -0.27, "Ga": 0.7}, "mean_basin_volumes_Å3": {"Mn": 9.8, "Rh": 14.9, "Ga": 10.7}}, "structure": {"cell": {"a": 5.378, "c": 3.79}, "sites": [["Mn", "1a", 0, 0, 0], ["Rh", "2f", 0, 0.5, 0], ["Rh", "4k", 0.2495, 0.2495, 0.5], ["Ga", "1c", 0.5, 0.5, 0]], "relaxed_in": "r²SCAN", "starting_structure": "a calculated one from the Alexandria database"}, "ground_state": {"method": "r²SCAN", "program": "our DFT code", "energy_above_hull_meV_per_atom": 73, "magnetic_order": "antiferromagnetic"}, "run_times": {"this_property": ["Our DFT code, r²SCAN single point with Bader charges (16 atoms, 400 k-points, spin-polarised): 41 s on 16 vCPUs (Intel Xeon)."]}}